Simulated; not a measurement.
{"formula": "Nd2Mo2O7", "space_group": "I4_1/a", "property": "lattice thermal conductivity", "of": {"temperature_K": 600}, "method": {"name": "the phonons' Boltzmann equation with three-phonon, four-phonon and isotope scattering but none by spins, and wave-like tunnelling between branches, on forces from r²SCAN+U", "program": "Our DFT code, phono3py 4.13 and FourPhonon 1.3, with our own scripts for the force constants", "known_error": "Our test against measurement left out runs that failed such a check."}, "notes": ["The crystal is taken as perfectly ordered, and any mixing of its elements on one kind of site, as in a solid solution, would usually lower the conductivity, and greatly if their masses differ widely.", "The forces are those of the ferromagnetic state that was calculated, at 0 K. Heat that the spins carry is left out, and so is their scattering of phonons. That scattering would lower the lattice's part, above all where the spins are disordered. In our test at 300 K, MnF₂, MnO and MnTe, and NiO and Fe₂O₃ with a U, came out at 0.7 to 1.4 times their measured conductivities, but Cr₂O₃ at 3.4 times.", "Wavevectors q are in the reciprocal axes of the conventional cell.", "Our tests of these vibrations against measurement had no crystal with a partly filled 4f shell in the core.", "The remaining notes are on the crystal's structure and ground state.", "Nd is calculated as trivalent, with its 4f electrons held in the core, so their moment and levels are left out. Its PAW file is pslibrary's, regenerated with an added f projector that was set by agreement with VASP.", "The gap in r²SCAN+U may be too narrow, but a U on Mo or W can also open a gap in a crystal that is really a metal.", "r²SCAN+U can choose the wrong magnetic order, or give one to a crystal that really has none.", "With a U, an order of the d orbitals can distort a crystal far more than it really does."], "caution": "Some of these results are doubtful; see the notes after them.", "values": {"conductivity_W_per_m_K": null}, "structure": {"origin_choice": 2, "cell": {"a": 7.445, "c": 10.508}, "sites": [["Nd", "8c", 0, 0, 0], ["Mo", "8d", 0, 0, 0.5], ["O", "4a", 0, 0.25, 0.125], ["O", "8e", 0, 0.25, 0.4189], ["O", "16f", 0.2063, 0.0412, 0.6318]], "relaxed_in": "r²SCAN+U (U = 2.7 eV on Mo)", "starting_structure": "a calculated one from the Materials Project"}, "ground_state": {"method": "r²SCAN+U", "program": "our DFT code", "energy_above_hull_meV_per_atom": 0, "magnetic_order_without_4f_moments": "ferromagnetic"}, "notes_on_the_results": {"notes": ["The conductivity isn't settled, since the fitted force constants miss the cubic forces by 33.8%, where the limit is 25%. That is a failure of the fit, which in a magnet or a metal can come of the electrons changing their state as the atoms move.", "Its phonons' widths are on average 9.5% of their frequencies, where we trust this perturbation theory only up to 8%. The solution itself came to 1.57 W/(m K), as a mean over directions. That and the figures below may be far off, and count as no values. In our tests, crystals that were too anharmonic mostly came out at 0.4 to 0.9 times their measured conductivities, but CuI at 4 times. The force constants were fitted to the forces in 64 randomly displaced supercells, with Born charges found by perturbation theory in our DFT code with PBEsol+U, on the crystal as relaxed in that, with a U of 4.38 eV on Mo.", "By direction, the solution came to 1.61 W/(m K) in the plane of a and b, and 1.51 along c.", "The heat capacity is 2.94 MJ/(m³ K). In displacements as large as classical thermal motion's, the cubic forces are 21% of the harmonic ones. The strongest bonds set that figure, which says little of a loosely held atom. Over all the modes, most of which carry little heat, the phonons' widths are on average 9.5% of their frequencies. Four-phonon collisions make 20% of the scattering of those that carry the heat.", "Half of the heat is carried by phonons below 59 cm⁻¹, and nine tenths below 250, in a spectrum that reaches 682. Half is carried by free paths of over 11 nm, in modes that hold 0.31% of the heat capacity. Half is carried by phonons that are faster than 3.0 km/s, and half by those that live longer than 2.0 ps. These medians follow whichever modes still carry the heat, so more scattering can raise them.", "By frequency, in steps of 50 cm⁻¹ from zero, the shares of the heat are 45, 28, 6, 8, 3, 3, 1 and 2%, with 4% above 400. By branch, counted from the lowest at each wavevector, the first 6 carry 27, 16, 6, 1, 5 and 12%, and the other 60 together 32%.", "These are the 8 modes with the largest shares of the heat on this mesh of 250 wavevectors, each with its number of equivalent wavevectors, its frequency, speed and lifetime, and their joint share: branch 1 at q = (1/5, 0, 0), ×4, 30 cm⁻¹, 3.2 km/s, 24 ps, 13.2%; branch 2 at q = (1/5, 0, 1/5), ×8, 38 cm⁻¹, 3.0 km/s, 7.8 ps, 6.2%; branch 6 at q = (1/5, 0, 1/5), ×8, 71 cm⁻¹, 5.8 km/s, 2.0 ps, 5.8%; branch 1 at q = (1/5, 0, 1/5), ×8, 36 cm⁻¹, 2.9 km/s, 7.8 ps, 5.7%; branch 6 at q = (1/5, 1/5, 0), ×4, 81 cm⁻¹, 5.5 km/s, 3.5 ps, 4.7%; branch 3 at q = (0, 0, 1/5), ×2, 42 cm⁻¹, 6.4 km/s, 5.8 ps, 4.0%; branch 5 at q = (1/5, 0, 0), ×4, 59 cm⁻¹, 5.8 km/s, 2.0 ps, 3.8%; branch 1 at q = (0, 0, 1/5), ×2, 23 cm⁻¹, 3.5 km/s, 17 ps, 3.5%. The modes nearest Γ also stand for the longer waves that the mesh misses, so their shares, and those of the lowest frequencies, depend on the mesh. The four-phonon rates are sampled at random, so the lifetime and share of a mode that is scattered mostly that way can be far off.", "It would be 20% higher without four-phonon scattering, the same with one isotope of each element, and the same by relaxation times. Tunnelling between modes gives 45% of it, or 0.71 W/(m K), which is left out of the shares of the heat above. Our own correction for the longest sound waves, which phono3py's mesh samples poorly, gives 11% of the conductivity. In grains of 100 nm, whose walls scatter every phonon, it is 1.42 W/(m K), or 90% as much. That includes 0.71 W/(m K) of tunnelling, which was calculated again with the walls' scattering added to the modes' widths. Of the heat in those grains, tunnelling aside, half is carried below 71 cm⁻¹ and nine tenths below 283, and the lowest three branches carry 42%. With tunnelling, the conductivity within such a grain is 1.45 W/(m K) along a, 1.45 along b and 1.36 along c. Tunnelling isn't calculated again for the mean values without four-phonon scattering and with one isotope of each element, but is held at 0.71 W/(m K).", "By the fitted force constants, the lowest optical mode at Γ is 50 cm⁻¹, with 98% of its kinetic energy on Nd; and the lowest mode of the waves that double the cell, at q = (1/2, 0, 1/2), is 54 cm⁻¹, with 99% of its kinetic energy on Nd. A mode can be low because its atoms are heavy, so these shares needn't show which atom is held most loosely.", "At 600 K its phonons are strongly damped. Heat then also shifts their frequencies, which is left out, and can change the value by a third or more. The 4f levels of Nd, which scatter phonons and hold heat in a real crystal, are left out.", "A separate calculation of its harmonic spectrum, by frozen waves, found no imaginary mode at its own wavevectors.", "The remaining notes are on the crystal's structure and ground state.", "The crystal's relaxation began in space group Fd-3m with 22 atoms in the primitive cell, and didn't keep that symmetry.", "The gap depends on the magnetic order: on the k-points of the final runs in r²SCAN+U, an order with opposed spins at +15.4 meV per Mo has a gap about 0.3 eV wider than the given order's."]}, "run_times": {"this_property": ["Drawing of randomly displaced supercells: 2 s on 4 vCPUs (AMD EPYC).", "Our DFT code, r²SCAN+U single point, 68 runs (spin-polarised): from 31 s (66 atoms, 9 k-points) to 6.5 min (110 atoms, 6 k-points) on 16 vCPUs, summing to 2.2 h.", "Our DFT code, PBEsol+U single point, 5 runs (22 atoms, spin-polarised): from 10 s (16 k-points, light settings) to 58 s (128 k-points) on 4 vCPUs (AMD EPYC), summing to 2.0 min.", "Our DFT code, PBEsol+U search for the lowest filling of the orbitals, 2 runs (22 atoms, 2×2×2 k-mesh, spin-polarised, light settings): 8 to 86 s each on 4 vCPUs (AMD EPYC).", "Our DFT code, PBEsol+U relaxation, 2 runs (22 atoms, spin-polarised): 31 s (5×5×5 k-mesh, 2 steps) and 59 s (4×4×4 k-mesh, 7 steps) on 16 vCPUs (AMD EPYC).", "Our DFT code, PBEsol+U single point with band energies, 3 runs (22 atoms, 5×5×5 k-mesh, spin-polarised): from 17 s (bands at 30 k-points) to 27 s (bands at 75 k-points) on 16 vCPUs (AMD EPYC), summing to 62 s.", "Our DFT code, PBEsol+U DFPT permittivity and Born charges with their ground state (22 atoms, 75 k-points, 144-point k-mesh for the field's response in a reduced basis, spin-polarised): 5.8 min on 16 vCPUs (AMD EPYC).", "phono3py and FourPhonon, phonon Boltzmann transport with three-phonon scattering and randomly sampled four-phonon processes, after a fit of force constants to given forces (22 atoms, 250 three-phonon q-points): 6.3 min on 16 vCPUs (Intel Xeon).", "Together these used 39 vCPU-hours."]}}